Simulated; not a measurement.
{"formula": "Y3BiO7", "space_group": "P-1", "property": "surface energy and band edges", "of": {"face": "(1 0 2)", "termination": "3 O, with 3 O at 0.31 Å and O at 0.54 Å beneath it as cut"}, "method": {"name": "r²SCAN on a slab, with HSE06 for the band edges that are marked so", "program": "dft", "known_error": "In our tests on ten faces, ionisation energies were on average 0.4 eV off in HSE06 and 0.8 in r²SCAN, and up to 1.1 and 1.7 too low (MgO), and seven faces' affinities 0.3 and 0.4 eV off on average, and up to 0.9 and 1.2; the surface energy is untested."}, "notes": ["The band edges are the crystal's own, and leave out the face's states in the gap.", "The cut breaks 12.3 Y–O (2.27 to 2.81 Å) and 2.1 Bi–O (2.13 Å) bonds per nm², for the two new faces together.", "The slab is bare and stoichiometric. A learned potential (PET-OMat) chose its cut and starting positions, from which r²SCAN relaxed it, with its middle held. A reconstruction may have been missed.", "The remaining notes are on the crystal's structure and ground state.", "The gap in r²SCAN is typically 20 to 30% too narrow, by our tests."], "caution": "The crystal's structure or ground state is in some doubt; see the notes after the results.", "structure": {"cell": {"a": 6.497, "b": 6.488, "c": 7.643, "alpha": 73.1, "beta": 89.69, "gamma": 81.3}, "sites": [["Y", "2i", 0.2651, 0.4768, 0.3869], ["Y", "2i", 0.271, 0.4629, 0.8827], ["Y", "2i", 0.462, 0.9944, 0.2516], ["Bi", "1a", 0, 0, 0], ["Bi", "1b", 0, 0, 0.5], ["O", "2i", 0.0672, 0.6517, 0.6206], ["O", "2i", 0.0741, 0.6708, 0.0366], ["O", "2i", 0.1209, 0.9013, 0.2754], ["O", "2i", 0.2964, 0.0712, 0.5145], ["O", "2i", 0.2996, 0.0759, 0.9517], ["O", "2i", 0.4436, 0.3515, 0.1671], ["O", "2i", 0.4545, 0.3624, 0.6555]], "relaxed_in": "r²SCAN", "starting_structure": "a guess, made by putting other elements into another crystal's structure, and relaxing or resizing it with learned potentials", "slab": {"atoms": 132, "thickness_A": 18.7, "surface_cell": {"a": 6.49, "b": 15.04, "gamma": 89.0}}}, "values": {"surface_energy_J_per_m2": 0.9, "ionisation_energy_eV": 6.73, "electron_affinity_eV": 4.63, "ionisation_energy_hse06_eV": 7.44, "electron_affinity_hse06_eV": 4.39, "gap_at_face_eV": 1.45, "filled_surface_states_above_valence_top_eV": 0.45, "empty_surface_states_below_conduction_bottom_eV": 0.19, "tensile_surface_stress_averaged_over_directions_N_per_m": 2.3, "outer_atoms_move_out_from_slab_middle_A": {"O": {"least": -0.19, "greatest": -0.01}}}, "ground_state": {"method": "r²SCAN", "program": "dft", "energy_above_hull_meV_per_atom": 0, "magnetic_order": "none"}, "notes_on_the_results": {"notes": ["The values leave out spin–orbit coupling, which takes the crystal's gap from 2.09 to 2.13 eV, and can move both band edges.", "The remaining notes are on the crystal's structure and ground state.", "Learned potentials relaxed some other structures of this formula and put them higher, and DFT didn't calculate them, so one may still be lower."]}, "run_times": {"this_property": ["The learned potential PET-OMat, first guess at the structure, which DFT may not use (22 atoms): 9 s on 4 vCPUs (Intel Xeon).", "The learned potential PET-OMat, screening and relaxations of candidate slabs, 4 runs: from 3.1 min (at most 128 atoms, 1 face) to 9.1 min (at most 128 atoms, 15 faces) on 16 vCPUs (AMD EPYC), summing to 22 min.", "r²SCAN relaxation in a fixed cell, 6 runs (cell with vacuum): from 17 s (44 atoms, 9 k-points, 5 steps) to 2.4 min (132 atoms, 6 k-points, 6 steps) on 16 vCPUs, summing to 7.7 min.", "r²SCAN single point, 24 runs: from 6 s (22 atoms, 64 k-points) to 5.5 min (66 atoms, 72 k-points, cell with vacuum) on 16 vCPUs, summing to 29 min.", "r²SCAN single point with band energies, 3 runs (cell with vacuum): from 66 s (66 atoms, 20 k-points, bands at 20 k-points) to 4.5 min (132 atoms, 9 k-points, bands at 17 k-points) on 16 vCPUs, summing to 8.1 min.", "r²SCAN single point with band energies, 2 runs (22 atoms, bands at 1 k-point): 11 s (24 k-points) and 12 s (36 k-points) on 4 vCPUs (AMD EPYC).", "HSE06 single point with band energies (22 atoms, 36 k-points, bands at 1 k-point): 32 s on 16 vCPUs (AMD EPYC).", "HSE06 single point, 3 runs (cell with vacuum): from 68 s (88 atoms, 2 k-points) to 3.2 min (88 atoms, 4 k-points) on 16 vCPUs, summing to 5.5 min.", "Together these used 19 vCPU-hours.", "These runs were for 5 cuts of its faces together."]}}